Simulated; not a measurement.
{"formula": "KNa2PSe4", "space_group": "P-42_1c", "property": "band gap", "method": {"name": "HSE06, without phonons or spin–orbit coupling, but for the values that name the coupling", "program": "dft", "known_error": "In our tests on 150 semiconductors to which it gave 1 to 4 eV, HSE06 missed the measured gap by 0.3 eV on average, and was up to about 1 eV too narrow in ionic ones."}, "values": {"band_gap_eV": 2.29, "gap_type": "direct", "valence_top_at": "Γ", "conduction_bottom_at": "Γ", "least_direct_gap_eV": 2.29, "band_gap_with_spin_orbit_eV": 2.26}, "structure": {"cell": {"a": 7.146, "c": 8.029}, "sites": [["K", "2a", 0, 0, 0], ["Na", "4d", 0, 0.5, 0.1004], ["P", "2b", 0, 0, 0.5], ["Se", "8e", 0.1551, 0.2067, 0.3468]], "relaxed_in": "r²SCAN+rVV10", "starting_structure": "a calculated one, made by putting other elements into a structure from the Materials Project or the Crystallography Open Database and relaxing it with the learned potential PET-OMat"}, "ground_state": {"method": "r²SCAN+rVV10", "program": "dft", "energy_above_hull_meV_per_atom": 0, "band_gap_eV": 1.68, "magnetic_order": "none"}, "notes_on_the_results": {"notes": ["The gap with spin–orbit coupling is HSE06's, less the 0.03 eV that the coupling takes from the gap in r²SCAN on this structure."]}, "run_times": {"this_property": ["HSE06 single point (16 atoms, 32 k-points): 25 s on 16 vCPUs (Intel Xeon).", "r²SCAN single point, 2 runs (16 atoms): 22 s (36 k-points) and 27 s (96 k-points) on 4 vCPUs (Intel Xeon).", "r²SCAN single point with band energies, 2 runs (16 atoms, 36 k-points): 16 s (bands at 3 k-points) and 31 s (bands at 24 k-points) on 4 vCPUs (Intel Xeon).", "r²SCAN+SOC single point with band energies (16 atoms, 36 k-points, with a search for the band edges over many further k-points): 46 s on 16 vCPUs (AMD EPYC).", "Together these used 25 vCPU-minutes.", "Of these, the runs added for a study of the band edges with spin–orbit coupling (methods run: r²SCAN, r²SCAN+SOC) used 19 vCPU-minutes.", "A calculation may also rest on runs that weren't added for it."]}}